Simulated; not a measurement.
{"film": "amorphous InGaZnO₄ of low density (5.24 g/cm³)", "defect": "an oxygen vacancy", "method": "Plane-wave PAW DFT in VASP 6.6.1, with the potentials In_d, Ga_d_GW, Zn, O and H, at 450 eV, in a periodic amorphous cell of about 72 metal atoms, made self-consistent at the one k-point (¼, ¼, ¼). Each run begins with a rough one in PBEsol, which in a charged cell gives a BRMIX warning, as it starts from neutral atoms. Every run is a single point at a structure that r²SCAN relaxed in our DFT code, in a cell that a learned potential had quenched. A defect's structure is a minimum from a search about one site. It needn't be the lowest there, nor its charge the stable one. The cell has one defect for about 100 O, and a uniform background cancels any charge. Its O are matched to the perfect film's by the least movement, which also names any vacant site, and a distance from the defect is from the nearest of that site and its H. r²SCAN and LAK are meta-GGAs, and HSE06 is a screened hybrid. A shift is a core electron's binding energy, as XPS sees it, less its element's mean in the perfect cell. An initial-state shift has no hole, and is that of the depth of r²SCAN's 1s level, for the metals too. A shift with the hole comes from the cost in total energy of taking an electron from one atom's O 1s, In 3d, Ga 2p or Zn 2p shell and out of the cell, while the valence electrons relax, without spin, and the atoms and the other core electrons are held. That cost less the 1s level's depth is set against its mean over eight O, or two atoms of that metal, drawn at random from the perfect cell, and the difference is added to the initial-state shift. A defect's cell is aligned with the perfect one on the levels of the half of the atoms that lie furthest from the defect. The atoms described are any hydroxyl's O, the nearest metal to any H on metal and, where electrons are trapped, the nearby metal or pair of metals whose spheres gain most s electrons in r²SCAN. Beside an H, those must also match the metals that hold the electrons in our DFT code. If that leaves no O or no metal, the most changed one is added, which is that within 4 Å whose 1s level the defect moves most, up or down. In, Ga and Zn count as bonded to O within 2.65, 2.35 and 2.5 Å, and to H within 2.45, 2.2 and 2.25, and H to O within 1.3.", "film's_making": "The film is modelled by 8 cubic, periodic and stoichiometric cells of 168 atoms, with no surface and no hydrogen of their own. A learned potential cooled each from a melt, at 10 K/ps from 1,900 to 700 K, in a swollen box that it then released, which left it less dense, with wider voids. r²SCAN relaxed the cells to zero pressure, though a cube keeps a shear stress of about 1 GPa, and aged them: it put a vacancy (neutral, and +2) or a proton at each O, or a hydride beside each metal atom, relaxed, undid that and relaxed again, and kept any form that was over 0.04 eV lower with no O–O or metal–metal bond. A wider search can still find lower ones. A sputtered or ALD film isn't made so, and its structure may differ.", "known_errors": "An initial-state shift can have the wrong sign beside a defect: in our first 450 or so defects, r²SCAN's hole added 0.4 to 1.0 eV at a hydroxyl, and took 0.3 to 1.0 eV from a metal with trapped electrons, 0.2 ± 0.1 from a hydride's metal and 0.1 ± 0.2 from an O beside a vacancy. Beside a charged defect that was alone, with no free carriers, the shifts would be roughly 0.2 eV higher for each positive charge and lower for each negative one, which can be 100% of them, and that isn't added. The few drawn atoms leave the zero of the shifts with a hole unsure by about 0.04 eV, or 8% of a shift of 0.5 eV. In five defects' cells, a cutoff of 600 eV or four k-points moved r²SCAN's shifts by at most 0.01 eV, or 2% of their mean size. Between gases, such shifts were within about 5% of those of PySCF with all electrons, though each metal had only two or three gases. No larger cell was tried, and no second code has repeated a film.", "lab_check": "Against hydroxyls' measured O 1s shifts in eight crystalline hydroxides and oxyhydroxides, r²SCAN's were 14% (0.16 eV) off on average, mostly too small, which passes our bar of 25%. LAK's and HSE06's were 12% off. In amorphous InGaZnO₄, ZnGa₂O₄ and ZnAl₂O₄, seven separations of O 1s from a metal's line, less the same in that metal's own oxide, were 92% (0.23 eV) off in r²SCAN, which misses that bar, though the sources themselves scatter by 0.1 to 0.3 eV. The shifts of metal–metal bonds in GaSe and InSe had the right sign and were 33% too small, but are too few for a test. No shift at a vacancy or a hydride was checked.", "series": "XPS shifts: oxygen vacancies in amorphous InGaZnO₄ of low density (5.24 g/cm³)", "cell": {"name": "cell 3, site 144", "atoms_with_no_defect": "In24 Ga24 Zn24 O96", "side_Å": 13.47, "film's_density_g/cm³": 5.24}, "charge": "0", "metals_about_the_vacant_site_in_the_perfect_film": "In2Zn2", "atoms_within_4_Å_of_the_defect_or_described_below,_by_their_numbers_in_this_cell,_xyz_in_Å": "the vacant site: 0.00 0.00 0.00; In 19: 1.50 -0.75 -0.51; In 20: 0.35 -0.53 2.10; Zn 59: 0.80 2.32 0.06; Zn 54: -1.80 0.95 -1.56; O 162: 2.41 1.22 -0.24; O 131: -0.81 2.43 -0.94; O 96: 0.19 1.72 2.13; O 119: -2.83 0.83 0.21; O 147: 1.81 -2.05 2.03; O 114: -1.30 -1.33 3.00; O 103: 2.70 -1.25 -2.08; O 128: -2.99 -2.12 0.32; O 85: -2.50 0.13 -3.06; O 164: 1.95 0.19 3.47", "about_this_form": ["A wider search in r²SCAN has since found a lower form at this site and charge.", "Zn 59 gains under 0.2 e of Bader charge in our DFT code's r²SCAN, or a tenth of the two trapped electrons, so it isn't counted as sharing them."], "atoms": [{"line": "O 1s of atom 147", "is": "the most changed O within 4 Å", "neighbours_(and_how_many_O_each_metal_has)": "Ga at 1.88 Å (4 O), Ga at 1.92 Å (5 O), In at 2.11 Å (4 O)", "from_the_defect_Å": 3.41, "in_the_perfect_film": "Ga at 2.02 Å (5 O), Ga at 2.08 Å (4 O), In at 2.14 Å (4 O), In at 2.24 Å (5 O)", "moved_from_there_Å": 0.56, "initial-state_shift_in_r²SCAN_eV": 0.02, "of_which_the_change_from_the_perfect_film_eV": -1.1, "shift_with_the_hole_eV": {"r²SCAN": -0.16, "LAK": -0.15, "HSE06": -0.16}}, {"line": "In 3d of atom 19", "is": "a metal with a share of the trapped electrons", "neighbours": "O at 2.04 and 2.19 Å; nearest metal In at 2.86 Å", "from_the_defect_Å": 1.75, "in_the_perfect_film": "O at 1.99, 2.11, 2.12 and 2.14 Å; nearest metal In at 3.11 Å", "moved_from_there_Å": 0.46, "s_electrons_gained_in_r²SCAN": 0.23, "initial-state_shift_in_r²SCAN_eV": 1.2, "of_which_the_change_from_the_perfect_film_eV": 0.08, "shift_with_the_hole_eV": {"r²SCAN": 0.69, "LAK": 0.7, "HSE06": 0.8}}, {"line": "Zn 2p of atom 59", "is": "a metal that gains s electrons but holds little of the trapped ones", "neighbours": "O at 1.90, 1.93, 1.97 and 2.24 Å; nearest metal Ga at 3.19 Å", "from_the_defect_Å": 2.46, "in_the_perfect_film": "O at 1.96, 2.10, 2.13, 2.17 and 2.22 Å; nearest metal Ga at 2.86 Å", "moved_from_there_Å": 0.26, "s_electrons_gained_in_r²SCAN": 0.05, "initial-state_shift_in_r²SCAN_eV": 0.4, "of_which_the_change_from_the_perfect_film_eV": -0.02, "shift_with_the_hole_eV": {"r²SCAN": 0.33, "LAK": 0.34, "HSE06": 0.31}}], "other_atoms_within_4_Å": {"columns": "the atom (and its neighbours), its distance from the defect in Å, its initial-state shift in r²SCAN, and the change in that from the perfect film, in eV", "rows": ["In 20 (4 O, was 5 O) 2.19 0.98 -0.13", "Zn 54 (3 O) 2.57 0.66 -0.14", "O 162 (In3Zn) 2.71 0.57 0.04", "O 131 (InZn2, was InGa2Zn) 2.73 -0.28 -0.25", "O 96 (In2GaZn) 2.74 1.18 0.04", "O 119 (Ga2Zn) 2.96 0.36 0.14", "O 114 (InZn3) 3.53 0.74 -0.05", "O 103 (InGaZn) 3.63 0.48 -0.15", "O 128 (GaZn2) 3.68 0.03 -0.16", "O 85 (GaZn2) 3.95 -0.12 0.00", "O 164 (InGa2Zn) 3.98 0.44 -0.32"]}, "initial-state_shifts_in_r²SCAN_of_the_cell's_95_O": {"mean_change_from_the_perfect_film_of_the_10_within_4_Å_eV": -0.18, "greatest_eV": {"here": 1.31, "at_the_same_sites_in_the_perfect_film": 1.15}, "number_over_+0.8_eV": {"here": 4, "at_the_same_sites_in_the_perfect_film": 3}}, "mean_seconds_for_one_hole_on_16_vCPUs,_with_the_last_two_starting_from_r²SCAN's_orbitals": {"the start in PBEsol": 288, "r²SCAN": 501, "LAK": 505, "HSE06": 2482}, "run_times": ["r²SCAN ground state, with core levels and field gradients, in VASP, 2 runs (167 to 168 atoms): 841 to 925 s each on 16 vCPUs (AMD EPYC, Intel Xeon).", "single points with a core hole in r²SCAN, then LAK, then HSE06, in VASP, 3 runs (167 atoms): 3,376 to 4,377 s each on 16 vCPUs (AMD EPYC, Intel Xeon).", "LAK ground state, with core levels and field gradients, in VASP (167 atoms): 875 s on 16 vCPUs (AMD EPYC).", "HSE06 ground state, with core levels and field gradients, in VASP (167 atoms): 2,959 s on 16 vCPUs (Intel Xeon)."]}